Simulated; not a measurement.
{"formula": "Ba2VO4", "space_group": "P2_1/c", "property": "spontaneous polarisation and its reversal", "method": {"name": "the symmetry of the structure as r²SCAN+U (U = 1 eV on V) relaxed it, within 0.03 Å", "program": "dft", "known_error": "A shallow polar well can be lost in this method, as that of SbSI, a real ferroelectric, was in our tests."}, "notes": ["The remaining notes are on the crystal's structure and ground state.", "r²SCAN+U can choose the wrong magnetic order, or give one to a crystal that really has none.", "A U can give moments to a compound with one d electron that really has none, as it does the metal SrVO₃, and VO₂, whose ions really pair."], "caution": "The crystal's structure or ground state is in some doubt; see the notes after the results.", "values": {"spontaneous_polarisation_μC_per_cm2": 0}, "structure": {"cell": {"a": 6.129, "b": 7.69, "c": 11.643, "beta": 117.85}, "sites": [["Ba", "4e", 0.0266, 0.0043, 0.3029], ["Ba", "4e", 0.3154, 0.6564, 0.575], ["V", "4e", 0.3401, 0.2193, 0.5816], ["O", "4e", 0.1421, 0.178, 0.1353], ["O", "4e", 0.2467, 0.1739, 0.9268], ["O", "4e", 0.2905, 0.5078, 0.0825], ["O", "4e", 0.3358, 0.7407, 0.3316]], "relaxed_in": "r²SCAN+U (U = 1 eV on V)", "starting_structure": "a guess, made by putting other elements into another crystal's structure, and relaxing or resizing it with learned potentials"}, "ground_state": {"method": "r²SCAN+U", "program": "dft", "energy_above_hull_meV_per_atom": 0, "magnetic_order": "antiferromagnetic", "kind_of_order_is_decided_in_this_method": false}, "notes_on_the_results": {"notes": ["The polar starting structure relaxes into one that isn't polar, and so has nothing to reverse.", "The remaining notes are on the crystal's structure and ground state.", "The crystal's relaxation began in space group Pna2_1 with 28 atoms in the primitive cell, and didn't keep that symmetry.", "The lowest calculated mixture of competing phases rests on the fitted energy of V, with which that metal's compounds are usually off by 0.1 eV for each of its atoms, and seldom by over 0.3. Alloys and other metal-rich compounds of V are left out in r²SCAN+U, and one of them might lower the mixture.", "The magnetic order is undecided, since the lowest states are too close to rank with confidence.", "The gap depends on the order: in r²SCAN+U and on the same k-points, another state, with a net moment of 1.0 μB per formula unit, has a gap that is 0.13 eV narrower."]}}